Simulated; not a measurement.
{"formula": "BaPo", "space_group": "Fm-3m", "property": "band gap", "method": {"name": "HSE06, without phonons or spin–orbit coupling, but for the values that name the coupling", "program": "dft", "known_error": "We have no test against measurement on compounds of Po or At, and in our tests on 56 of Tl, Pb or Bi, HSE06 without spin–orbit coupling missed the measured gap by 0.5 eV on average, and was usually too wide."}, "notes": ["The change that spin–orbit coupling makes to the gap is from HSE06 made self-consistent with it.", "In our tests on 16 gaps under 4 eV, HSE06 with the coupling was 0.2 eV narrower than measured on average, and it can be 1 eV narrower in an ionic crystal.", "The remaining notes are on the crystal's structure and ground state.", "Nearly all the compounds of Po from which the hull is built are copies of like elements' compounds, so a missing competing phase is likelier than usual."], "structure": {"cell": {"a": 7.148}, "sites": [["Ba", "4a", 0, 0, 0], ["Po", "4b", 0.5, 0.5, 0.5]], "relaxed_in": "r²SCAN+rVV10", "starting_structure": "a calculated one from the Materials Cloud three-dimensional crystals database, as copied in the data set Massive Atomic Diversity"}, "values": {"band_gap_eV": 2.06, "gap_type": "indirect", "valence_top_at": "Γ", "conduction_bottom_at": "X", "least_direct_gap_eV": 2.54, "least_direct_gap_at": "X", "band_gap_with_spin_orbit_eV": 1.26, "least_direct_gap_with_spin_orbit_eV": 1.8}, "ground_state": {"method": "r²SCAN+rVV10", "program": "dft", "energy_above_hull_meV_per_atom": 0, "band_gap_eV": 1.74, "band_gap_with_spin_orbit_eV": 1.01, "magnetic_order": "none"}, "run_times": {"this_property": ["HSE06 single point with band energies (2 atoms, 5×5×5 k-mesh, bands at 1 k-point): 13 s on 16 vCPUs (Intel Xeon).", "HSE06 single point (2 atoms, 4×4×4 k-mesh): 8 s on 16 vCPUs (AMD EPYC).", "HSE06+SOC single point (2 atoms, 4×4×4 k-mesh): 24 s on 16 vCPUs (Intel Xeon).", "Together these used 12 vCPU-minutes."]}}